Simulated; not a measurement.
{"series": "Exchange of hydroxide, oxide or water for C₆H₈O₇, to give Si(IV) with 1 × citrate, at a net charge of q", "what_changes": "the net charge q, by protons", "about": "These values are gathered from the members' own records, and the series may have further members that aren't given here. A pair of members is compared in the methods that have both. The methods disagree on it if two put it in opposite orders, each by more than any stated margin, and it's otherwise too close to tell if one is within that margin. Signs are counted likewise. A percentage is null where the mean size is within the margin. Agreement between methods doesn't show that they're right.", "quantities": [{"quantity": "log₁₀ K of exchange, with 12 outer waters", "methods_and_checks": ["Single points in def2-TZVPD and SMD water, with any CCSD(T) in a local approximation (DLPNO) and near its basis limit, on B3LYP-D4's structures and vibrations of the lowest forms that a learned potential proposed, at 25 °C. Any CCSD(T) has ωB97M-V's outer waters. All methods share their arrangements, which scatter by about 6 kJ/mol a solute, so small differences between members may be chance. We found too few measured constants of this sort to check it. As a rough guide, this is the check of our binding constants. Against 553 binding constants that were measured, or follow from measured constants, ωB97M-V's values with 12 outer waters were 2.5 powers of ten off on average (50% of their mean size), with a mean error of +1.8."], "members": [{"member": "q = 0", "note": "[Si(OH)₄] + C₆H₈O₇ ⇌ [Si(C₆H₆O₇)(OH)₂(H₂O)] + H₂O.", "ωB97M-V": 0.3, "PBE0-D3(BJ)": -0.2, "r²SCAN-D4": -0.4, "CCSD(T)": 0.0}, {"member": "q = −1", "note": "[SiO(OH)₃]⁻ + C₆H₈O₇ ⇌ [Si(C₆H₆O₇)(OH)₃]⁻ + H₂O.", "ωB97M-V": 4.2, "PBE0-D3(BJ)": 4.0, "r²SCAN-D4": 3.1}, {"member": "q = −2", "note": "[SiO₂(OH)₂]²⁻ + C₆H₈O₇ ⇌ [Si(C₆H₅O₇)(OH)₃]²⁻ + H₂O.", "ωB97M-V": 14.4, "PBE0-D3(BJ)": 13.0, "r²SCAN-D4": 11.3, "CCSD(T)": 14.3}], "agreement": {"margin": 0.5, "all methods": {"on_each_member's_sign": {"agree": 2, "disagree": 0, "too_close_to_tell": 1}, "on_each_pair's_order": {"agree": 3, "disagree": 0}}, "PBE0-D3(BJ) against ωB97M-V": {"on_each_member's_sign": {"agree": 2, "disagree": 0, "too_close_to_tell": 1}, "on_each_pair's_order": {"agree": 3, "disagree": 0}, "mean_difference": -0.7, "mean_absolute_difference_as_percent_of_the_mean_size": 11.1, "mean_absolute_difference_in_changes_between_members_as_percent_of_their_mean_size": 8.5}, "r²SCAN-D4 against ωB97M-V": {"on_each_member's_sign": {"agree": 2, "disagree": 0, "too_close_to_tell": 1}, "on_each_pair's_order": {"agree": 3, "disagree": 0}, "mean_difference": -1.63, "mean_absolute_difference_as_percent_of_the_mean_size": 25.9, "mean_absolute_difference_in_changes_between_members_as_percent_of_their_mean_size": 17.0}, "CCSD(T) against ωB97M-V": {"on_each_member's_sign": {"agree": 1, "disagree": 0, "too_close_to_tell": 1}, "on_each_pair's_order": {"agree": 1, "disagree": 0}, "mean_difference": -0.2, "mean_absolute_difference_as_percent_of_the_mean_size": 2.7, "mean_absolute_difference_in_changes_between_members_as_percent_of_their_mean_size": 1.4}}}, {"quantity": "log₁₀ K of exchange, with no outer waters", "methods_and_checks": ["Single points in def2-TZVPD and SMD water, with any CCSD(T) in a local approximation (DLPNO) and near its basis limit, on B3LYP-D4's structures and vibrations of the lowest forms that a learned potential proposed, at 25 °C. Each species' form was chosen by ωB97M-V, allowing for outer waters, and so needn't be its lowest without them, or in another method. We found too few measured constants of this sort to check it. As a rough guide, this is the check of our binding constants. Against 553 binding constants that were measured, or follow from measured constants, ωB97M-V's values with no outer waters were 9.3 powers of ten off on average (185% of their mean size), with a mean error of +9.3."], "members": [{"member": "q = 0", "note": "[Si(OH)₄] + C₆H₈O₇ ⇌ [Si(C₆H₆O₇)(OH)₂(H₂O)] + H₂O.", "ωB97M-V": -3.4, "PBE0-D3(BJ)": -3.1, "r²SCAN-D4": -3.4, "LC-ωPBE-D3(BJ)": -2.4, "CCSD(T)": -3.8}, {"member": "q = −1", "note": "[SiO(OH)₃]⁻ + C₆H₈O₇ ⇌ [Si(C₆H₆O₇)(OH)₃]⁻ + H₂O.", "ωB97M-V": 11.9, "PBE0-D3(BJ)": 12.9, "r²SCAN-D4": 12.7, "LC-ωPBE-D3(BJ)": 13.1}, {"member": "q = −2", "note": "[SiO₂(OH)₂]²⁻ + C₆H₈O₇ ⇌ [Si(C₆H₅O₇)(OH)₃]²⁻ + H₂O.", "ωB97M-V": 29.6, "PBE0-D3(BJ)": 31.4, "r²SCAN-D4": 31.1, "LC-ωPBE-D3(BJ)": 31.4, "CCSD(T)": 29.5}], "agreement": {"margin": 0.5, "all methods": {"on_each_member's_sign": {"agree": 3, "disagree": 0}, "on_each_pair's_order": {"agree": 3, "disagree": 0}}, "PBE0-D3(BJ) against ωB97M-V": {"on_each_member's_sign": {"agree": 3, "disagree": 0}, "on_each_pair's_order": {"agree": 3, "disagree": 0}, "mean_difference": 1.03, "mean_absolute_difference_as_percent_of_the_mean_size": 6.9, "mean_absolute_difference_in_changes_between_members_as_percent_of_their_mean_size": 4.5}, "r²SCAN-D4 against ωB97M-V": {"on_each_member's_sign": {"agree": 3, "disagree": 0}, "on_each_pair's_order": {"agree": 3, "disagree": 0}, "mean_difference": 0.767, "mean_absolute_difference_as_percent_of_the_mean_size": 5.1, "mean_absolute_difference_in_changes_between_members_as_percent_of_their_mean_size": 4.5}, "LC-ωPBE-D3(BJ) against ωB97M-V": {"on_each_member's_sign": {"agree": 3, "disagree": 0}, "on_each_pair's_order": {"agree": 3, "disagree": 0}, "mean_difference": 1.33, "mean_absolute_difference_as_percent_of_the_mean_size": 8.9, "mean_absolute_difference_in_changes_between_members_as_percent_of_their_mean_size": 2.4}, "CCSD(T) against ωB97M-V": {"on_each_member's_sign": {"agree": 2, "disagree": 0}, "on_each_pair's_order": {"agree": 1, "disagree": 0}, "mean_difference": -0.25, "mean_absolute_difference_as_percent_of_the_mean_size": 1.5, "mean_absolute_difference_in_changes_between_members_as_percent_of_their_mean_size": 0.9}}}, {"quantity": "the product's shortest bond from the centre to that ligand, in Å", "methods_and_checks": ["B3LYP-D4 in C-PCM water, with no outer waters. Each species' form was chosen by ωB97M-V, allowing for outer waters, and so needn't be its lowest without them, or in another method."], "members": [{"member": "q = 0", "note": "In [Si(C₆H₆O₇)(OH)₂(H₂O)].", "B3LYP-D4": 1.679}, {"member": "q = −1", "note": "In [Si(C₆H₆O₇)(OH)₃]⁻.", "B3LYP-D4": 1.68}, {"member": "q = −2", "note": "In [Si(C₆H₅O₇)(OH)₃]²⁻.", "B3LYP-D4": 1.686}]}]}